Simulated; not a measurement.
{"material": "amorphous In₀.₆Si₀.₄O₁.₇ on 4H-SiC", "family": "amorphous insulators on GaN and silicon carbide", "design": {"channel": "4H-SiC", "host": "In", "guest": "Si", "share": 0.4, "nitrogen": 0}, "what": "band alignment of amorphous In₀.₆Si₀.₄O₁.₇ on 4H-SiC(0001)", "method": "The line-up is the mean of 10 stacks in r²SCAN, and the insulator's edges are the median of 6 vibrating cells in dielectric-dependent PBE0. All were quenched with the learned potential PET-MAD. The channel's edges are HSE06's, with spin–orbit coupling. The code is our DFT code, but for the channel's lattice and spin–orbit shift and the permittivity, which are VASP's. The interfaces are abrupt, with no interlayer. A stack has a gap if r²SCAN gives it over 0.3 eV at its one k-point. The others are averaged in, and the barriers are unsound if they are the majority. The optical permittivity is from r²SCAN in VASP.", "check_against_measurements": {"summary": "Barriers for holes were compared with 18 photoemission values from three groups, mostly of simple oxides on GaN. A change of insulator within one group's values was 0.63 eV off, against 1.03 eV for predicting no change, but among the metal oxides alone it was hardly better than predicting no change. Barriers for electrons failed the same check (1.6 eV off, no better than no change), and oxynitrides, the interface's own dipole and the other properties are unchecked.", "properties": {"barrier for holes": {"bar": "missed, with an error in a change of 0.63 eV, where 0.5 was allowed and predicting no change gives 1.03", "least_change_taken_as_resolved": "0.65 eV"}}, "failed": {"barrier for electrons": "an error in a change of 1.63 eV, against a bar of 0.50 and 1.60 for predicting no change"}}, "known_limit": "Against 12 measured cases on GaN and SiC, ten of this method's conduction edges were within about 0.8 eV, as often high as low. MgO's was about 3 eV too low, and that of an oxide of Al and Ti 1.5 eV too high. So a change in the barrier for electrons between insulators was no better than predicting none.", "caveats": ["By our own rule, a cell is partly crystallised if its cations' strongest Bragg peak is over half a perfect crystal's. Glassy ones have 0.15 to 0.4 of it, and some lie between.", "The hybrid's gaps of these glasses can miss those of real films by about 2 eV either way. Silica's is 9.9 eV against a measured 8.9 (Afanas'ev and Stesmans, 2000), and MgO's barriers on GaN are 2.3 eV for holes and 0.1 for electrons, against a measured 1.2 and 2.8 (Supardan and colleagues, 2019)."], "percent_of_stacks_with_a_gap": 100.0, "channel_gap_ev": 3.137, "values": {"electron_barrier_ev": -1.051, "hole_barrier_ev": 2.494, "insulator_gap_ev": 4.58, "density_g_cm3": 4.843, "optical_permittivity": 3.234}, "standard_errors_of_sampling": {"electron_barrier_ev": 0.131, "hole_barrier_ev": 0.147, "insulator_gap_ev": 0.098, "density_g_cm3": 0.009, "optical_permittivity": 0.015}, "partly_crystallised_but_counted_with_the_rest": {"stacks": "0 of 10", "cells_of_the_glass": "0 of 6"}, "definitions": "The barrier for holes is the channel's valence edge less the insulator's, and that for electrons is the insulator's conduction edge less the channel's. By our own rule, the glass's valence edge passes over one filled level for every 20 anions, which in oxides usually puts it 0.2 to 0.7 eV under the highest, and with nitrogen can put it further. Its conduction edge passes over up to as many empty levels that are spread over fewer than ten atoms.", "run_times": ["r²SCAN and HSE06 on the channel's crystal in our DFT code (8 atoms): 8 s on 16 vCPUs (Intel Xeon).", "melt, quench and vibrations of the glass with PET-MAD, 6 runs (116 atoms): 1,939 to 2,180 s each on 4 vCPUs (AMD EPYC).", "r²SCAN relaxation of the glass in our DFT code, 6 runs (116 atoms): 152 to 757 s each on 16 vCPUs (AMD EPYC, Intel Xeon).", "levels of the glass in our DFT code, once with HSE06 and twice with dielectric-dependent PBE0, 6 runs (116 atoms): 244 to 493 s each on 16 vCPUs (AMD EPYC, Intel Xeon).", "melt and quench of the insulator on the channel with PET-MAD, 10 runs (288 atoms): 584 to 1,911 s each on 16 vCPUs (AMD EPYC, Intel Xeon).", "r²SCAN relaxation of the stack in our DFT code, 10 runs (384 atoms): 197 to 562 s each on 16 vCPUs (AMD EPYC, Intel Xeon)."]}